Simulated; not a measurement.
{"material": "amorphous SiO₂/largely crystalline HfO₂ with an oxide layer of 50% Bi and 50% La", "family": "dipole layers between amorphous silica and largely crystalline hafnia", "design": {"dopant": "La", "codopant": "Bi", "share": 50}, "added_cations_1e14_per_cm2": {"Bi": 3.63, "La": 3.63}, "method": "Learned potentials made this structure. NEP89 quenched the two films, and PET-MAD relaxed them, and then, with every mass set to 25 u, melted the middle of the stack at 5000 K, held it at 3200 K for 4.5 ps, cooled it to 1400 K in 9 ps and then to 100 K, and relaxed it. r²SCAN at 500 eV (PAW, Γ point, dipole correction) then relaxed it for up to 12 steps, towards 0.12 eV/Å. Atoms tagged 0 stayed where the potentials put them, and those tagged 2 moved as one body. The undoped stacks' and crystalline oxides' values were calculated beforehand in the DFT code, with the same PAW files. A threshold shift is the vacuum step of a blank, which is the same stack with a layer of HfO₂, less this stack's.", "check_against_measurements": "This method missed its check: for six elements, differences between mean shifts were 0.32 V off, where 0.25 was allowed and predicting no change gives 0.44. That supports a large change's direction, and not its size. The other quantities are unchecked. No measured shift was compared for Bi.", "limits": "There is no silicon channel, gate metal or fixed charge, and the layer was put at the interface by hand. The potentials have no explicit long-range electrostatics. PET-MAD's energies favour large dipoles more than r²SCAN's do, so it probably exaggerates differences between layers. The slab's free faces can set its gap. The melt's height is fixed by an assumed volume for each oxide, which the added thickness mostly repeats.", "note": "This is one small glass. Its step scatters from glass to glass by 0.6 to 1.2 V, depending on the layer, so only the mean of many is a prediction. A state's shares are as the DFT code divides it among the atoms, and another division would give other shares.", "zero_of_the_shifts": "The blank only adds HfO₂ to HfO₂, which should shift nothing, yet its vacuum step lies 0.26 ± 0.05 V from that of the stack with no layer, for an unknown cause. So the zero of these shifts is unsure by about that much, and those from the blank were mostly more negative than the measured ones.", "threshold_shift_of_all_cells_V": {"mean": -0.727, "standard_error": 0.077, "cells": 128, "mean_from_the_stack_with_no_layer": -0.463}, "r2SCAN": {"vacuum_step_hafnia_less_silica_eV": -0.402, "slab_gap_eV": 3.311, "highest_filled_state_shares": {"Si": 0.0, "O": 0.96, "Hf": 0.04, "Bi": 0.0, "La": 0.0}, "lowest_empty_state_shares": {"Si": 0.03, "O": 0.46, "Hf": 0.03, "Bi": 0.44, "La": 0.05}, "threshold_shift_V": -1.44, "largest_force_left_eV_per_angstrom": 0.156, "dopants": {"Bi": {"effective_coordination_number": 3.06, "oxygen_bond_angstrom": 2.134, "share_of_its_oxygens_on_Si": 0.62, "share_of_its_oxygens_on_Hf": 0.38}, "La": {"effective_coordination_number": 5.92, "oxygen_bond_angstrom": 2.476, "share_of_its_oxygens_on_Si": 0.33, "share_of_its_oxygens_on_Hf": 0.83}}, "Si_O_Si_bridges": 39, "oxygens_on_one_Si": 19, "O_O_bonds": 0}, "structure_from_the_learned_potentials": {"cell_angstrom": [10.5, 10.5, 30.0], "elements": "Si O O O O Si Si O O O Si O Si O O Si Si O Si Si O O O O O O O Si O O Si O O O O O O O Si O Si Si O O Si O Si O O O O Si O O O O Si O O O Si O O Si O O Si O O Si Si Si O O O O Hf O O Hf Hf O O O O O Hf O O O O O Hf O O O Hf O O O O O O Hf O O Hf Hf Hf O O O O O Hf O O Hf Hf Hf O O Hf O O Hf O O O O Hf Hf O O Hf O Hf O Hf Hf O Hf Hf O O O Bi O La O O O Bi Bi Bi O O O La La O O O La", "tags": "11111010010010001101010101001101001111001001101010010010000111100101101111211121121112111212112221221111212212122111111222222121212211222212222211111111111111111111", "positions_angstrom": [[10.364, 5.226, 19.419], [9.556, 5.27, 10.596], [2.059, 8.628, 11.169], [1.462, 4.778, 10.039], [0.702, 4.435, 12.444], [1.683, 9.349, 6.05], [9.264, 6.63, 9.748], [3.358, 4.165, 8.646], [4.925, 0.256, 5.808], [7.847, 6.097, 12.857], [9.61, 0.079, 6.235], [5.833, 0.377, 8.275], [3.732, 1.48, 11.526], [0.012, 7.313, 8.927], [5.95, 8.423, 5.479], [5.747, 9.278, 8.545], [0.232, 4.202, 10.896], [3.988, 2.634, 12.609], [7.364, 8.308, 6.323], [7.869, 9.902, 13.78], [2.105, 6.207, 7.894], [2.416, 6.523, 12.704], [8.967, 1.576, 6.057], [0.257, 10.067, 12.544], [4.511, 8.769, 7.599], [5.725, 8.901, 10.088], [7.072, 8.589, 7.906], [4.584, 9.181, 6.005], [8.576, 7.665, 10.809], [2.407, 0.699, 11.994], [1.116, 0.447, 8.356], [4.918, 0.385, 11.546], [8.209, 4.13, 6.747], [3.106, 8.949, 5.327], [8.702, 8.479, 13.517], [3.012, 4.267, 14.49], [8.274, 0.795, 12.988], [6.637, 9.33, 12.638], [8.014, 2.541, 6.979], [8.266, 6.064, 8.647], [8.8, 7.313, 12.39], [0.682, 6.831, 7.522], [0.907, 7.991, 6.444], [8.711, 3.448, 14.305], [5.434, 9.363, 11.597], [1.533, 2.036, 8.341], [8.844, 3.582, 15.955], [8.243, 2.182, 8.551], [5.633, 4.012, 14.052], [2.145, 10.183, 7.362], [6.48, 2.259, 6.571], [1.391, 10.082, 11.403], [10.131, 0.107, 7.792], [10.202, 5.732, 6.866], [9.303, 6.37, 18.94], [7.892, 6.78, 6.154], [8.597, 5.654, 7.098], [3.987, 2.076, 7.381], [8.492, 9.428, 5.915], [7.371, 3.223, 11.453], [4.193, 3.213, 14.117], [3.43, 6.522, 10.228], [10.244, 2.673, 10.84], [5.31, 1.259, 7.012], [0.48, 10.253, 5.356], [3.567, 2.01, 10.022], [3.064, 2.584, 8.579], [0.991, 0.001, 9.9], [3.777, 9.67, 15.224], [2.675, 5.5, 9.214], [3.069, 7.441, 11.53], [0.921, 5.923, 13.016], [4.388, 8.202, 12.129], [1.3, 5.71, 18.801], [2.071, 9.243, 22.859], [0.475, 0.453, 20.899], [1.731, 4.844, 15.85], [3.687, 6.651, 18.902], [9.07, 9.243, 22.857], [3.288, 0.362, 16.77], [2.019, 7.658, 18.223], [3.822, 8.916, 24.672], [1.086, 8.302, 19.819], [7.966, 2.351, 16.567], [5.01, 4.264, 18.688], [2.067, 1.27, 22.657], [3.051, 4.662, 19.252], [9.294, 10.378, 15.03], [6.762, 6.93, 19.122], [5.57, 3.991, 22.857], [2.54, 3.794, 17.356], [9.071, 3.995, 22.861], [5.163, 7.951, 18.428], [10.497, 3.571, 16.177], [3.82, 1.224, 24.612], [0.319, 6.476, 24.622], [3.822, 10.356, 23.141], [6.823, 2.232, 19.826], [7.321, 6.475, 24.617], [2.072, 3.994, 22.856], [10.413, 7.039, 12.427], [7.267, 10.243, 21.105], [3.834, 10.346, 20.957], [5.652, 0.575, 20.266], [0.323, 3.665, 24.671], [4.902, 1.209, 17.75], [5.57, 7.77, 24.247], [0.32, 10.358, 23.142], [7.346, 4.2, 13.09], [7.319, 3.665, 24.673], [6.01, 7.49, 16.693], [0.32, 8.918, 24.67], [9.068, 1.271, 22.661], [3.928, 4.864, 21.02], [5.651, 3.811, 20.568], [1.645, 1.333, 16.209], [10.457, 4.917, 20.98], [0.261, 9.951, 19.138], [7.934, 6.635, 17.452], [9.07, 7.771, 24.248], [9.072, 6.522, 22.663], [3.822, 6.474, 24.619], [5.57, 2.519, 24.247], [5.568, 1.27, 22.661], [0.32, 1.224, 24.614], [2.453, 1.345, 20.594], [7.319, 8.916, 24.672], [8.13, 4.974, 16.396], [5.568, 6.518, 22.664], [8.819, 8.01, 16.448], [9.071, 2.519, 24.247], [2.07, 7.772, 24.251], [2.052, 0.715, 18.661], [2.022, 6.716, 16.377], [0.321, 5.11, 23.148], [5.572, 9.241, 22.855], [3.821, 5.108, 23.146], [7.321, 1.223, 24.618], [0.911, 2.385, 17.831], [7.321, 5.106, 23.146], [2.069, 6.522, 22.666], [2.071, 2.519, 24.243], [7.322, 10.357, 23.144], [3.82, 3.665, 24.671], [7.387, 4.639, 21.047], [6.816, 9.834, 15.066], [8.386, 1.639, 10.508], [4.277, 2.26, 20.456], [0.224, 8.335, 15.251], [9.932, 3.812, 18.71], [0.492, 5.888, 14.555], [6.066, 9.657, 18.87], [10.224, 1.304, 13.773], [5.624, 2.99, 16.951], [5.271, 8.345, 14.782], [9.86, 1.167, 18.261], [1.754, 3.059, 19.714], [3.528, 9.038, 17.817], [8.001, 10.444, 17.235], [9.026, 2.703, 20.64], [8.913, 9.233, 19.016], [4.315, 2.109, 15.308], [0.865, 9.112, 17.266], [8.176, 7.915, 20.702]]}, "structure_after_r2SCAN": {"cell_angstrom": [10.5, 10.5, 30.0], "elements": "Si O O O O Si Si O O O Si O Si O O Si Si O Si Si O O O O O O O Si O O Si O O O O O O O Si O Si Si O O Si O Si O O O O Si O O O O Si O O O Si O O Si O O Si O O Si Si Si O O O O Hf O O Hf Hf O O O O O Hf O O O O O Hf O O O Hf O O O O O O Hf O O Hf Hf Hf O O O O O Hf O O Hf Hf Hf O O Hf O O Hf O O O O Hf Hf O O Hf O Hf O Hf Hf O Hf Hf O O O Bi O La O O O Bi Bi Bi O O O La La O O O La", "tags": "11111010010010001101010101001101001111001001101010010010000111100101101111211121121112111212112221221111212212122111111222222121212211222212222211111111111111111111", "positions_angstrom": [[10.757, 4.744, 19.646], [9.585, 5.219, 10.563], [2.116, 8.573, 11.172], [1.483, 4.803, 10.059], [0.72, 4.34, 12.438], [1.683, 9.349, 6.05], [9.284, 6.597, 9.754], [3.358, 4.165, 8.646], [4.925, 0.256, 5.808], [8.042, 5.981, 12.891], [9.61, 0.079, 6.235], [5.833, 0.377, 8.275], [3.795, 1.45, 11.482], [0.012, 7.313, 8.927], [5.95, 8.423, 5.479], [5.747, 9.278, 8.545], [0.262, 4.158, 10.88], [3.992, 2.76, 12.384], [7.364, 8.308, 6.323], [7.964, 9.75, 13.891], [2.105, 6.207, 7.894], [2.538, 6.406, 12.66], [8.967, 1.576, 6.057], [0.289, 10.022, 12.48], [4.511, 8.769, 7.599], [5.757, 8.948, 10.108], [7.072, 8.589, 7.906], [4.584, 9.181, 6.005], [8.672, 7.615, 10.868], [2.49, 0.639, 11.977], [1.116, 0.447, 8.356], [5.011, 0.385, 11.63], [8.209, 4.13, 6.747], [3.106, 8.949, 5.327], [8.81, 8.362, 13.565], [3.066, 4.144, 14.488], [8.326, 0.666, 13.121], [6.685, 9.237, 12.739], [8.014, 2.541, 6.979], [8.266, 6.064, 8.647], [8.952, 7.225, 12.433], [0.682, 6.831, 7.522], [0.907, 7.991, 6.444], [8.678, 3.325, 14.468], [5.502, 9.342, 11.667], [1.533, 2.036, 8.341], [8.948, 3.328, 16.104], [8.243, 2.182, 8.551], [5.64, 4.269, 13.78], [2.145, 10.183, 7.362], [6.48, 2.259, 6.571], [1.459, 10.038, 11.383], [10.131, 0.107, 7.792], [10.202, 5.732, 6.866], [9.699, 5.876, 19.099], [7.892, 6.78, 6.154], [8.597, 5.654, 7.098], [3.987, 2.076, 7.381], [8.492, 9.428, 5.915], [7.54, 3.106, 11.499], [4.32, 3.286, 13.894], [3.487, 6.516, 10.186], [10.321, 2.629, 10.733], [5.31, 1.259, 7.012], [0.48, 10.253, 5.356], [3.606, 1.891, 9.948], [3.064, 2.584, 8.579], [1.038, -0.043, 9.882], [3.894, 9.046, 15.441], [2.675, 5.5, 9.214], [3.149, 7.4, 11.525], [1.063, 5.802, 13.034], [4.451, 8.16, 12.147], [1.719, 5.294, 19.22], [2.505, 8.625, 23.086], [0.85, -0.01, 21.045], [1.788, 4.51, 15.931], [4.069, 6.195, 19.024], [9.504, 8.625, 23.085], [3.365, -0.278, 17.012], [2.304, 7.191, 18.488], [4.256, 8.299, 24.899], [1.155, 7.853, 19.966], [8.063, 2.087, 16.694], [5.366, 3.663, 18.845], [2.501, 0.652, 22.885], [3.481, 4.222, 19.433], [9.442, 10.176, 15.112], [7.178, 6.697, 19.4], [6.004, 3.373, 23.085], [2.742, 3.532, 17.417], [9.505, 3.377, 23.088], [5.517, 7.603, 18.712], [10.611, 3.233, 16.248], [4.254, 0.606, 24.839], [0.753, 5.858, 24.849], [4.256, 9.738, 23.368], [7.258, 1.61, 20.101], [7.755, 5.857, 24.844], [2.506, 3.376, 23.083], [10.557, 6.942, 12.473], [7.714, 9.546, 21.333], [4.201, 9.776, 21.176], [6.088, 0.019, 20.674], [0.757, 3.047, 24.898], [5.013, 0.812, 17.372], [6.004, 7.152, 24.475], [0.754, 9.74, 23.369], [7.472, 4.125, 13.11], [7.753, 3.047, 24.9], [6.328, 7.226, 16.941], [0.754, 8.3, 24.898], [9.502, 0.653, 22.888], [4.355, 4.313, 21.204], [6.064, 3.251, 20.705], [1.939, 0.963, 16.371], [10.79, 4.366, 21.197], [0.536, 9.594, 19.224], [8.291, 6.393, 17.698], [9.504, 7.153, 24.475], [9.506, 5.904, 22.891], [4.256, 5.856, 24.847], [6.004, 1.901, 24.474], [6.002, 0.652, 22.888], [0.754, 0.606, 24.841], [2.861, 0.826, 20.811], [7.753, 8.298, 24.899], [8.344, 4.712, 16.692], [6.002, 5.9, 22.891], [9.144, 7.687, 16.555], [9.505, 1.901, 24.474], [2.504, 7.154, 24.478], [2.366, 0.304, 18.856], [1.95, 6.304, 16.705], [0.755, 4.492, 23.376], [6.006, 8.623, 23.082], [4.255, 4.49, 23.373], [7.755, 0.606, 24.845], [1.292, 2.009, 18.0], [7.755, 4.489, 23.373], [2.503, 5.904, 22.894], [2.505, 1.902, 24.47], [7.756, 9.74, 23.371], [4.254, 3.048, 24.898], [7.802, 4.042, 21.25], [6.979, 9.581, 15.218], [8.492, 1.56, 10.482], [4.722, 1.678, 20.747], [0.458, 8.11, 15.422], [10.377, 3.365, 18.883], [0.73, 5.748, 14.594], [6.288, 9.445, 18.992], [10.276, 1.126, 13.842], [5.654, 2.65, 16.738], [5.575, 7.981, 14.952], [10.167, 0.809, 18.392], [2.253, 2.579, 19.867], [3.807, 8.573, 18.187], [8.121, 10.249, 17.466], [9.449, 2.178, 20.856], [9.192, 8.847, 19.034], [4.68, 2.07, 14.877], [1.362, 8.831, 17.428], [8.888, 7.416, 20.9]]}, "run_times": ["melt and quench of 2 cells with the learned potential PET-MAD, 64 runs (164 atoms): 2,328 to 7,603 s each on 4 vCPUs (AMD EPYC, Intel Xeon).", "r²SCAN relaxation, 128 runs (164 atoms): 131 to 1,027 s each on 16 vCPUs (AMD EPYC, Intel Xeon).", "HSE06 single point, 4 runs (164 atoms): 417 to 1,067 s each on 16 vCPUs (AMD EPYC, Intel Xeon)."]}